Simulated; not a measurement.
{"formula": "CsUTiSe5", "space_group": "Pmma", "property": "Bader charges", "method": {"name": "r²SCAN+rVV10, with Bader's analysis of the density", "program": "our DFT code", "known_error": "In our tests on over 100 crystals, our DFT code's and VASP's mean charges of an element differed by 0.01 e in the median, and by about 0.3 e at most, in perchlorates, where our DFT code's match a calculation with all the electrons."}, "notes": ["Sites are numbered by element in the order of the structure's list, and are given only where an element's atoms differ by 0.05 e or more.", "A Bader charge is not an oxidation state: in a salt it's usually smaller, and in an alloy it also counts how the atoms share the space.", "Our own script averages the atoms' charges, and gives any maximum of the density on a bond between two like atoms of a non-metal or metalloid to those atoms.", "Electrons between the atoms, as in an electride, count as an atom's unless the density has a maximum there.", "The values leave out spin–orbit coupling.", "The remaining notes are on the crystal's structure and ground state.", "A partly filled 5f shell has several states in r²SCAN, and a calculation can end in one that is up to 0.1 eV per atom above the lowest, with another gap and another ranking of the magnetic orders.", "The ground state's moments on uranium are the spins alone, without the orbital moments that spin–orbit coupling brings. The real moments on uranium, and their order, may be quite different, or they may vanish.", "r²SCAN puts the filled 5f levels of uranium too high and the empty ones too low, which can close a gap, and then makes its magnetic order unreliable.", "r²SCAN+rVV10 can give a metal moments that are too large, or that the real one lacks, and can choose the wrong order."], "caution": "The crystal's structure or ground state is in some doubt; see the notes after the results.", "structure": {"cell": {"a": 5.726, "b": 7.821, "c": 9.791}, "sites": [["Cs", "2e", 0.25, 0, 0.2143], ["U", "2f", 0.25, 0.5, 0.6635], ["Ti", "2b", 0, 0.5, 0], ["Se", "2f", 0.25, 0.5, 0.2168], ["Se", "4h", 0, 0.254, 0.5], ["Se", "4k", 0.25, 0.2659, 0.889]], "relaxed_in": "r²SCAN+rVV10", "starting_structure": "a calculated one, made by putting other elements into a structure from the Materials Project or the Crystallography Open Database and relaxing it with the learned potential PET-OMat"}, "values": {"mean_charges_e": {"Cs": 0.82, "U": 1.94, "Ti": 1.6, "Se": -0.87}, "charges_of_unlike_sites_e": {"Se1": -1.01, "Se2": -0.67, "Se3": -1.0}, "mean_basin_volumes_Å3": {"Cs": 35.5, "U": 19.7, "Ti": 9.6, "Se": 30.8}}, "ground_state": {"method": "r²SCAN+rVV10", "program": "our DFT code", "energy_above_hull_meV_per_atom": 1, "magnetic_order": "ferromagnetic", "kind_of_order_is_decided_in_this_method": false}, "notes_on_the_results": {"notes": ["The remaining notes are on the crystal's structure and ground state.", "The magnetic order is undecided, since the lowest states are too close to rank with confidence."]}, "run_times": {"this_property": ["Our DFT code, r²SCAN+rVV10 single point with Bader charges (16 atoms, 224 k-points, spin-polarised): 2.9 min on 16 vCPUs (Intel Xeon)."]}}